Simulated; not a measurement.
{"formula": "K3LuSi3O9", "space_group": "Pmn2_1", "property": "electric field gradients and quadrupole couplings", "method": {"name": "r²SCAN", "program": "dft", "known_error": "In our tests on 74 crystals, 83 quadrupole couplings of various elements lay typically 10% from the measured ones, and within 25% four times in five, though small ones can be far off."}, "notes": ["The gradients are for atoms at rest. Vzz is the tensor's principal value of largest size. A coupling is the size of eQVzz/h, for the isotope's tabulated quadrupole moment Q (Stone, IAEA, INDC(NDS)-0833, 2021). A site's number counts its element's sites in the structure's order.", "Spin–orbit coupling is left out, which can move the gradients at and beside Lu. In our tests it moved some heavy elements' by next to nothing, and Bi's in Bi₂Se₃ by over half.", "The remaining notes are on the crystal's structure and ground state.", "The gap in r²SCAN is typically 20 to 30% too narrow, by our tests."], "caution": "Some of these results are doubtful; see the notes after them.", "structure": {"cell": {"a": 13.76, "b": 5.778, "c": 12.78}, "sites": [["K", "2a", 0, 0.1629, -0.0444], ["K", "2a", 0, 0.175, 0.2113], ["K", "2a", 0, 0.7452, 0.7491], ["K", "2a", 0, 0.8414, 0.5], ["K", "4b", 0.214, 0.6573, 0.2734], ["Lu", "4b", 0.2375, 0.1607, 0.1099], ["Si", "4b", 0.1105, 0.664, 0.0181], ["Si", "4b", 0.1155, 0.3267, 0.5896], ["Si", "4b", 0.2168, 0.1609, 0.3966], ["O", "2a", 0, 0.3872, 0.6012], ["O", "2a", 0, 0.6763, -0.0371], ["O", "4b", 0.1252, 0.8819, 0.0942], ["O", "4b", 0.122, 0.4145, 0.0714], ["O", "4b", 0.1666, 0.5512, 0.6376], ["O", "4b", 0.1407, 0.0851, 0.6456], ["O", "4b", 0.1318, 0.3079, 0.4612], ["O", "4b", 0.1802, 0.6934, 0.913], ["O", "4b", 0.1884, 0.1664, 0.2753], ["O", "4b", 0.2231, 0.9059, 0.4458]], "relaxed_in": "r²SCAN", "starting_structure": "a measured one from the Crystallography Open Database"}, "values": {"sites": {"K1": {"Vzz_1e21_V_per_m2": 2.54, "asymmetry": 0.6, "Vzz_axis": "at 63° to its shortest bond (to O)", "isotope": "39K", "quadrupole_coupling_size_MHz": 3.71, "highest_NQR_line_MHz": 1.96}, "K2": {"Vzz_1e21_V_per_m2": -4.33, "asymmetry": 0.03, "Vzz_axis": "along a", "isotope": "39K", "quadrupole_coupling_size_MHz": 6.32, "highest_NQR_line_MHz": 3.16}, "K3": {"Vzz_1e21_V_per_m2": 1.42, "asymmetry": 0.97, "Vzz_axis": "at 76° to its shortest bond (to O)", "isotope": "39K", "quadrupole_coupling_size_MHz": 2.08, "highest_NQR_line_MHz": 1.19}, "K4": {"Vzz_1e21_V_per_m2": 2.37, "asymmetry": 0.68, "Vzz_axis": "along c (towards a neighbouring K)", "isotope": "39K", "quadrupole_coupling_size_MHz": 3.46, "highest_NQR_line_MHz": 1.86}, "K5": {"Vzz_1e21_V_per_m2": -3.28, "asymmetry": 0.95, "Vzz_axis": "at 13° to its shortest bond (to O)", "isotope": "39K", "quadrupole_coupling_size_MHz": 4.78, "highest_NQR_line_MHz": 2.72}, "Lu": {"Vzz_1e21_V_per_m2": 6.41, "asymmetry": 0.95, "isotope": "175Lu", "quadrupole_coupling_size_MHz": 541, "highest_NQR_line_MHz": 105}, "Si1": {"Vzz_1e21_V_per_m2": -3.75, "asymmetry": 0.67}, "Si2": {"Vzz_1e21_V_per_m2": -3.35, "asymmetry": 0.68}, "Si3": {"Vzz_1e21_V_per_m2": -3.23, "asymmetry": 0.82}, "O1": {"Vzz_1e21_V_per_m2": 7.62, "asymmetry": 0.15, "isotope": "17O", "quadrupole_coupling_size_MHz": 4.72, "highest_NQR_line_MHz": 1.41}, "O2": {"Vzz_1e21_V_per_m2": 6.97, "asymmetry": 0.4, "isotope": "17O", "quadrupole_coupling_size_MHz": 4.31, "highest_NQR_line_MHz": 1.26}, "O3": {"Vzz_1e21_V_per_m2": 4.17, "asymmetry": 0.26, "isotope": "17O", "quadrupole_coupling_size_MHz": 2.58, "highest_NQR_line_MHz": 0.764}, "O4": {"Vzz_1e21_V_per_m2": 4.65, "asymmetry": 0.15, "isotope": "17O", "quadrupole_coupling_size_MHz": 2.88, "highest_NQR_line_MHz": 0.859}, "O5": {"Vzz_1e21_V_per_m2": 4.32, "asymmetry": 0.16, "isotope": "17O", "quadrupole_coupling_size_MHz": 2.67, "highest_NQR_line_MHz": 0.798}, "O6": {"Vzz_1e21_V_per_m2": 4.06, "asymmetry": 0.34, "isotope": "17O", "quadrupole_coupling_size_MHz": 2.51, "highest_NQR_line_MHz": 0.737}, "O7": {"Vzz_1e21_V_per_m2": 6.93, "asymmetry": 0.47, "isotope": "17O", "quadrupole_coupling_size_MHz": 4.29, "highest_NQR_line_MHz": 1.24}, "O8": {"Vzz_1e21_V_per_m2": 7.44, "asymmetry": 0.4, "isotope": "17O", "quadrupole_coupling_size_MHz": 4.6, "highest_NQR_line_MHz": 1.34}, "O9": {"Vzz_1e21_V_per_m2": 4.45, "asymmetry": 0.08, "isotope": "17O", "quadrupole_coupling_size_MHz": 2.76, "highest_NQR_line_MHz": 0.826}, "O10": {"Vzz_1e21_V_per_m2": 4.07, "asymmetry": 0.33, "isotope": "17O", "quadrupole_coupling_size_MHz": 2.52, "highest_NQR_line_MHz": 0.74}}}, "ground_state": {"method": "r²SCAN", "program": "dft", "energy_above_hull_meV_per_atom": 2, "magnetic_order": "none"}, "notes_on_the_results": {"notes": ["Where the asymmetry is near 1, Vzz's sign and axis say little.", "The remaining notes are on the crystal's structure and ground state.", "The crystal's relaxation moved far from the starting structure."]}, "run_times": {"this_property": ["r²SCAN single point with electric field gradients (64 atoms, 40 k-points): 57 s on 16 vCPUs (AMD EPYC)."]}}